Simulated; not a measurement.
{"formula": "NiPt2Cu", "space_group": "R-3m", "property": "plasma frequency and Fermi velocity", "method": {"name": "r²SCAN", "program": "The DFT code and BoltzTraP2 26.3.1", "known_error": "In our tests on 28 metals, its plasma frequencies missed the measured ones by 13% in the median and were mostly too high, most of all in the magnets Fe and FeSn, at 1.7 and 2.6 times the measured."}, "notes": ["BoltzTraP2 interpolated the bands from 420 irreducible k-points. The sums over the Fermi surface are at 300 K, without spin–orbit coupling. The plasma frequency is Drude's, unscreened. All electrons are taken to have one mean free path λ, which isn't calculated. Correlations that make electrons heavier are left out.", "These are the figures of the magnetic order that is given, and can change much with that order.", "The remaining notes are on the crystal's structure and ground state.", "r²SCAN can give a metal moments that are too large, or that the real one lacks, and can choose the wrong order."], "values": {"plasma_frequency_eV": 6.92, "rms_fermi_velocity_1e5_m_per_s": 5.86, "resistivity_times_mean_free_path_1e-16_ohm_m2": 7.39, "lowest_plasma_frequency_eV": 4.97, "highest_plasma_frequency_eV": 7.71, "resistivity_times_mean_free_path_along_best_axis_1e-16_ohm_m2": 6.18, "resistivity_times_mean_free_path_along_worst_axis_1e-16_ohm_m2": 12.1, "spin_polarisation_of_current_percent": 11}, "structure": {"cell": {"a": 2.718, "c": 25.35}, "sites": [["Ni", "3a", 0, 0, 0], ["Pt", "6c", 0, 0, 0.2511], ["Cu", "3b", 0, 0, 0.5]], "relaxed_in": "r²SCAN", "starting_structure": "a calculated one from the Alexandria database"}, "ground_state": {"method": "r²SCAN", "program": "dft", "energy_above_hull_meV_per_atom": 25, "magnetic_order": "ferromagnetic"}, "notes_on_the_results": {"notes": ["The plasma frequency is 7.71 eV in the ab plane and 4.97 along c, with a root mean square of 6.92.", "The resistivity times λ is 6.18 × 10⁻¹⁶ Ω m² in the ab plane and 12.1 along c, with a harmonic mean of 7.39.", "The mean plasma frequency is 5.15 eV for the majority spin and 4.61 eV for the minority spin, which add in squares. In these sums the two spins have 0.18 and 0.54 states per eV and atom, with root-mean-square velocities of 8.66 and 4.53 × 10⁵ m/s. With one relaxation time, the current's spin polarisation is 11%, in favour of the majority spin."]}, "run_times": {"this_property": ["r²SCAN single point with band energies, 3 runs (4 atoms, 5,776 k-points, spin-polarised): from 17 s (bands at 160 k-points) to 23 s (bands at 420 k-points) on 16 vCPUs (AMD EPYC), summing to 60 s.", "BoltzTraP2, band interpolation and Boltzmann transport, 2 runs (4 atoms, 14 bands): 19 s (160 irreducible k-points) and 26 s (420 irreducible k-points) on 4 vCPUs (AMD EPYC).", "Together these used 19 vCPU-minutes."]}}